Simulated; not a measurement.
{"material": "Ti₅Si₃ on ZnO(10-10)", "family": "contacts to zinc oxide and gallium oxide", "design": {"semiconductor": "ZnO", "face": "(10-10)", "contact": "Ti5Si3"}, "name": "Ti₅Si₃ on ZnO(10-10)", "semiconductor": "ZnO", "semiconductor_face": "(10-10)", "contact": "Ti5Si3", "contact_structure": "Mn₅Si₃ type", "contact_space_group": "P6_3/mcm", "spin": "none, so any magnetic order is left out", "terminating_element": null, "segregated_element": null, "method": "Periodic cells of alternating semiconductor and contact, each with two interfaces and its own orientation of the contact, which takes the strain. The learned potential PET-MAD chose each cell's endings and arrangement. Our DFT code then relaxed all but the semiconductor's middle in r²SCAN (PAW, 480 eV). A barrier joins r²SCAN's Fermi level to the bulk's HSE06 band edges through the electrostatic potential in that middle, with spin–orbit coupling in the valence edge. It and the interface energy are means of the cell's two interfaces. The interface energy is against the bulk semiconductor and the strained contact, whose strain energy is the learned potential's, at the chemical potentials given, which are in the middle of any range that is left free, and against the pure element for any added atoms. That with no reservoir has each cell at the potentials that favour it least, of those that the two crystals allow. A relaxation has settled once its forces are under 0.12 eV/Å and the next step promises under 0.03 eV, or once they are under 0.35 eV/Å and two steps have gained under 0.03 eV.", "check_against_measurements": {"summary": "This method failed its comparison with measurements on such contacts. Against published electron barriers of 28 contacts on ZnO and β-Ga₂O₃, it was 0.57 eV off (root mean square), and 0.28 eV too low on average. The difference between two contacts was 0.75 eV off, which is worse than the 0.25 eV of predicting none, as it makes barriers vary with the metal far more than measured ones do. Compounds and interface energies are unchecked. That comparison came before the search was made to favour stoichiometric faces, and a rerun of most of its cases was still worse than predicting none. The calculated gaps of ZnO and β-Ga₂O₃ are only 2.50 and 4.19 eV, against a measured 3.35 (as quoted in Allen's thesis, University of Canterbury, 2008) and 4.88 (as quoted by Mock et al., Physical Review B 96, 245205, 2017), so hole barriers are probably too low. So these values are this method's, and aren't known to be a real contact's.", "properties": {}}, "notes": ["every interface is clean and at 0 K; the search lets the outer 3 to 4 Å of each crystal mix, which for a reactive metal can take up most or all of the contact, as that may be only 11 Å thick", "the search is short and can miss the lowest arrangement, and the barriers have no image lowering or band bending", "the k-mesh is shifted to leave out the zone's centre, so states at a band's very edge aren't sampled; a negative barrier means that the Fermi level lies in the band, and its size is rough", "VASP supplied the band edges' small steps from the k-mesh to the true extrema, and the spin–orbit shift", "in choosing the cells, any more or less O than a stoichiometric face has was priced at whichever end of the semiconductor's range of chemical potentials favours it least"], "caution": "Some of these results are doubtful; see the notes after them.", "electron_barrier_eV": -0.18, "hole_barrier_eV": 2.68, "hse06_band_gap_eV": 2.5, "interface_energy_J_per_m2": -0.22, "interface_energy_with_no_reservoir_J_per_m2": 0.77, "values_are": "means over the cells", "cells_without_a_result": 0, "barrier_standard_error_eV": 0.27, "barrier_standard_error_is": "from the 0.27 eV by which such a contact's cells usually scatter", "chemical_potentials_against_the_elements_eV": {"Zn": -1.64, "O": -1.64, "Ti": -0.65, "Si": -1.08}, "cells": [{"contact_face": "(11-20)", "contact_strains_percent": [2.2, 0.5], "area_angstrom2": 67.7, "formula": "O69Si19Ti37Zn66", "electron_barrier_eV": -0.18, "hole_barrier_eV": 2.68, "interface_energy_J_per_m2": -0.22, "rough_electron_barriers_at_the_semiconductors_upper_and_lower_faces_from_the_field_in_its_middle_eV": [-0.13, -0.24], "k_mesh": [6, 2, 1], "largest_force_eV_per_angstrom": 0.103, "relaxation_settled": true, "thickest_mixed_layer_angstrom": 0.9, "contact_atoms": 56, "contact_atoms_over_3.6_angstrom_from_the_semiconductors": 29, "structure_from_the_learned_potential": {"lattice_angstrom": [[0.0, 5.226, 0.0], [-12.955, 0.0, 0.0], [-2.526, -0.715, 36.384]], "species": ["Si", "Ti", "Ti", "Si", "Si", "Ti", "Ti", "Si", "Si", "Ti", "Si", "Ti", "Ti", "Ti", "Zn", "O", "O", "Zn", "Ti", "Ti", "Zn", "Ti", "O", "O", "O", "Zn", "Zn", "O", "O", "Zn", "Zn", "O", "O", "Zn", "Zn", "O", "O", "Zn", "O", "O", "O", "Zn", "O", "Zn", "Zn", "Zn", "Zn", "O", "Zn", "O", "Zn", "O", "Zn", "O", "Zn", "O", "Zn", "O", "Zn", "O", "Zn", "O", "Zn", "O", "Zn", "O", "Zn", "O", "Zn", "O", "Zn", "O", "Zn", "O", "Zn", "O", "Zn", "O", "Zn", "O", "Zn", "O", "Zn", "O", "Zn", "O", "Zn", "O", "Zn", "O", "Zn", "O", "Zn", "O", "Zn", "O", "Zn", "O", "Zn", "O", "Zn", "O", "Zn", "O", "Zn", "O", "Zn", "O", "Zn", "O", "Zn", "Zn", "Zn", "O", "Zn", "O", "O", "O", "Zn", "Zn", "O", "Zn", "Zn", "O", "O", "O", "O", "Zn", "O", "Zn", "O", "Zn", "O", "Zn", "Zn", "Zn", "Zn", "O", "Zn", "O", "O", "O", "O", "O", "Si", "O", "Zn", "Zn", "O", "Zn", "O", "O", "Zn", "Ti", "Ti", "Ti", "Ti", "Ti", "Ti", "Ti", "Si", "Ti", "Si", "Si", "Ti", "Ti", "Si", "Si", "Ti", "Ti", "Si", "Ti", "Ti", "Ti", "Ti", "Si", "Ti", "Ti", "Si", "Si", "Ti", "Ti", "Si", "Si", "Ti", "Ti", "Si", "Ti", "Ti", "Ti", "Ti"], "cartesian_positions_angstrom": [[-8.825, 2.957, -14.231], [-0.712, 0.334, -14.265], [-3.934, 0.37, -14.185], [-12.78, 2.971, -13.69], [-4.791, 3.01, -13.653], [-8.859, 0.373, -13.194], [-2.284, 2.981, -13.0], [-11.439, 0.208, -12.894], [-6.244, 0.352, -12.853], [-7.056, 2.938, -12.406], [-2.25, 0.424, -12.309], [-10.574, 2.952, -12.204], [-4.455, 1.733, -11.466], [-0.169, 4.028, -11.365], [-8.694, 4.274, -10.833], [-1.831, 3.086, -10.694], [-12.088, 2.335, -10.724], [-8.552, 1.653, -10.699], [-0.899, 1.38, -10.396], [-11.016, 0.638, -10.403], [-6.599, 0.278, -10.306], [-3.137, 4.526, -10.32], [-4.644, 0.465, -9.953], [-4.442, 3.077, -10.086], [-12.65, 5.152, -9.703], [-6.595, 2.997, -9.554], [-10.171, 3.233, -9.21], [-2.212, 0.534, -9.131], [-9.911, 1.214, -9.061], [-3.638, 1.871, -8.741], [-6.532, 5.24, -7.639], [-6.481, 3.231, -7.581], [-0.021, 3.116, -7.566], [-12.946, 5.03, -7.503], [-9.723, 0.163, -7.336], [-3.239, 3.093, -7.343], [-9.788, 3.421, -7.333], [-3.127, 4.998, -7.159], [-4.846, 0.586, -6.677], [-8.032, 0.694, -6.548], [-11.426, 0.635, -6.541], [-8.124, 2.678, -6.585], [-1.525, 0.529, -6.468], [-1.494, 2.499, -6.514], [-11.435, 2.613, -6.514], [-4.993, 2.585, -6.474], [-4.867, 0.025, -4.662], [-4.866, 3.268, -4.681], [-1.598, -0.044, -4.579], [-1.626, 3.213, -4.682], [-11.343, 0.002, -4.656], [-11.34, 3.25, -4.661], [-8.098, 0.013, -4.66], [-8.086, 3.258, -4.704], [-6.478, 2.62, -3.74], [-6.478, 0.64, -3.74], [-3.239, 2.62, -3.74], [-3.239, 0.64, -3.74], [0.0, 2.62, -3.74], [0.0, 0.64, -3.74], [-9.716, 2.62, -3.74], [-9.716, 0.64, -3.74], [-3.239, 0.008, -1.87], [-3.239, 3.253, -1.87], [0.0, 0.008, -1.87], [0.0, 3.253, -1.87], [-9.716, 0.008, -1.87], [-9.716, 3.253, -1.87], [-6.478, 0.008, -1.87], [-6.478, 3.253, -1.87], [-4.858, 2.62, -0.935], [-4.858, 0.64, -0.935], [-1.619, 2.62, -0.935], [-1.619, 0.64, -0.935], [-11.336, 2.62, -0.935], [-11.336, 0.64, -0.935], [-8.097, 2.62, -0.935], [-8.097, 0.64, -0.935], [-1.619, 0.008, 0.935], [-1.619, 3.253, 0.935], [-11.336, 0.008, 0.935], [-11.336, 3.253, 0.935], [-8.097, 0.008, 0.935], [-8.097, 3.253, 0.935], [-4.858, 0.008, 0.935], [-4.858, 3.253, 0.935], [-3.239, 2.62, 1.87], [-3.239, 0.64, 1.87], [0.0, 2.62, 1.87], [0.0, 0.64, 1.87], [-9.716, 2.62, 1.87], [-9.716, 0.64, 1.87], [-6.478, 2.62, 1.87], [-6.478, 0.64, 1.87], [0.0, 0.008, 3.74], [0.0, 3.253, 3.74], [-9.716, 0.008, 3.74], [-9.716, 3.253, 3.74], [-6.478, 0.008, 3.74], [-6.478, 3.253, 3.74], [-3.239, 0.008, 3.74], [-3.239, 3.253, 3.74], [-1.62, 2.611, 4.636], [-1.612, 0.632, 4.699], [-11.338, 2.624, 4.654], [-11.337, 0.64, 4.709], [-8.091, 2.601, 4.617], [-8.103, 0.626, 4.693], [-4.861, 2.605, 4.64], [-4.86, 0.627, 4.677], [-4.869, 5.169, 6.507], [-8.112, 5.204, 6.54], [-1.584, 5.23, 6.559], [-8.052, 3.232, 6.49], [-11.355, 5.257, 6.571], [-1.624, 3.25, 6.516], [-4.879, 3.193, 6.534], [-11.338, 3.268, 6.553], [-9.671, 2.611, 7.34], [-3.235, 2.546, 7.376], [-3.251, 0.569, 7.455], [-0.025, 2.64, 7.42], [-6.491, 2.529, 7.432], [-6.477, 0.549, 7.496], [-9.722, 0.645, 7.531], [-12.946, 0.668, 7.588], [-9.51, 3.329, 9.19], [-3.293, 5.083, 9.271], [-3.255, 3.115, 9.268], [-6.444, 5.035, 9.306], [-0.073, 3.386, 9.31], [-9.654, 0.087, 9.4], [-6.513, 3.063, 9.359], [-0.037, 0.15, 9.508], [-11.263, 3.02, 9.816], [-4.846, 2.314, 10.037], [-1.608, 2.57, 10.222], [-1.759, 0.607, 10.281], [-8.138, 2.474, 10.305], [-8.001, 0.487, 10.328], [-4.868, 0.359, 10.347], [-11.296, 1.022, 10.41], [-10.571, 3.206, 11.744], [-4.934, 2.71, 11.988], [-11.18, 1.68, 12.031], [-2.063, 3.205, 12.036], [-2.276, 5.253, 12.079], [-7.501, 5.148, 12.16], [-8.176, 2.289, 12.422], [-4.892, 5.147, 12.415], [-12.754, 2.075, 12.449], [-0.138, 4.846, 12.479], [-11.176, 4.664, 13.012], [-3.391, 2.438, 13.037], [-6.402, 2.42, 13.12], [-0.668, 3.437, 13.656], [-9.076, 3.499, 13.788], [-9.227, 0.986, 13.873], [-0.429, 0.846, 13.959], [-6.503, 4.924, 14.696], [-11.262, 2.321, 14.822], [-3.222, 4.924, 14.764], [-2.31, 2.268, 15.306], [-7.404, 2.28, 15.41], [-11.313, 4.857, 15.785], [-4.854, 2.286, 15.75], [-8.77, 4.874, 16.108], [-0.912, 4.742, 16.081], [-0.017, 2.172, 16.648], [-9.675, 2.268, 16.731], [-4.86, 4.882, 16.728], [-6.996, 3.577, 17.612], [-2.675, 0.926, 17.526], [-2.694, 3.541, 17.566], [-7.005, 0.957, 17.608], [-4.837, 2.24, 18.378], [-9.689, 4.878, 18.528], [0.031, 4.813, 18.493], [-0.909, 2.197, 19.031], [-8.762, 2.27, 19.08], [-11.319, 2.245, 19.465], [-4.838, 4.858, 19.403], [-2.29, 4.861, 19.793], [-7.378, 4.873, 19.852], [-6.419, 2.263, 20.378], [-3.229, 2.234, 20.345], [-11.323, 4.868, 20.523], [-0.518, 3.532, 21.257], [-9.162, 0.961, 21.314], [-9.166, 3.561, 21.333], [-0.549, 0.919, 21.335]]}, "structure_relaxed_in_r2scan": {"lattice_angstrom": [[0.0, 5.226, 0.0], [-12.955, 0.0, 0.0], [-2.512, -0.731, 36.397]], "species": ["Si", "Ti", "Ti", "Si", "Si", "Ti", "Ti", "Si", "Si", "Ti", "Si", "Ti", "Ti", "Ti", "Zn", "O", "O", "Zn", "Ti", "Ti", "Zn", "Ti", "O", "O", "O", "Zn", "Zn", "O", "O", "Zn", "Zn", "O", "O", "Zn", "Zn", "O", "O", "Zn", "O", "O", "O", "Zn", "O", "Zn", "Zn", "Zn", "Zn", "O", "Zn", "O", "Zn", "O", "Zn", "O", "Zn", "O", "Zn", "O", "Zn", "O", "Zn", "O", "Zn", "O", "Zn", "O", "Zn", "O", "Zn", "O", "Zn", "O", "Zn", "O", "Zn", "O", "Zn", "O", "Zn", "O", "Zn", "O", "Zn", "O", "Zn", "O", "Zn", "O", "Zn", "O", "Zn", "O", "Zn", "O", "Zn", "O", "Zn", "O", "Zn", "O", "Zn", "O", "Zn", "O", "Zn", "O", "Zn", "O", "Zn", "O", "Zn", "Zn", "Zn", "O", "Zn", "O", "O", "O", "Zn", "Zn", "O", "Zn", "Zn", "O", "O", "O", "O", "Zn", "O", "Zn", "O", "Zn", "O", "Zn", "Zn", "Zn", "Zn", "O", "Zn", "O", "O", "O", "O", "O", "Si", "O", "Zn", "Zn", "O", "Zn", "O", "O", "Zn", "Ti", "Ti", "Ti", "Ti", "Ti", "Ti", "Ti", "Si", "Ti", "Si", "Si", "Ti", "Ti", "Si", "Si", "Ti", "Ti", "Si", "Ti", "Ti", "Ti", "Ti", "Si", "Ti", "Ti", "Si", "Si", "Ti", "Ti", "Si", "Si", "Ti", "Ti", "Si", "Ti", "Ti", "Ti", "Ti"], "cartesian_positions_angstrom": [[-8.84, 2.951, -14.235], [-0.685, 0.399, -14.238], [-3.948, 0.373, -14.204], [-12.765, 3.055, -13.707], [-4.79, 3.027, -13.654], [-8.847, 0.37, -13.216], [-2.27, 2.979, -13.044], [-11.421, 0.146, -12.895], [-6.238, 0.303, -12.84], [-7.042, 2.915, -12.426], [-2.265, 0.444, -12.334], [-10.582, 2.984, -12.181], [-4.459, 1.73, -11.47], [-0.214, 4.045, -11.34], [-8.673, 4.293, -10.82], [-1.821, 3.108, -10.594], [-12.098, 2.344, -10.779], [-8.558, 1.686, -10.681], [-0.912, 1.396, -10.415], [-11.031, 0.66, -10.416], [-6.578, 0.318, -10.339], [-3.151, 4.563, -10.344], [-4.644, 0.514, -9.907], [-4.474, 3.121, -10.103], [-12.661, 5.174, -9.712], [-6.589, 3.033, -9.585], [-10.15, 3.236, -9.198], [-2.205, 0.539, -9.128], [-9.957, 1.217, -9.034], [-3.585, 1.94, -8.808], [-6.53, 5.236, -7.648], [-6.475, 3.235, -7.592], [-0.017, 3.125, -7.554], [-12.945, 5.038, -7.537], [-9.723, 0.178, -7.345], [-3.242, 3.104, -7.348], [-9.78, 3.434, -7.316], [-3.12, 5.024, -7.207], [-4.845, 0.583, -6.676], [-8.023, 0.7, -6.554], [-11.435, 0.636, -6.54], [-8.108, 2.685, -6.587], [-1.521, 0.534, -6.473], [-1.499, 2.506, -6.514], [-11.426, 2.615, -6.519], [-4.984, 2.585, -6.488], [-4.869, 0.024, -4.684], [-4.867, 3.264, -4.681], [-1.597, -0.041, -4.594], [-1.625, 3.215, -4.673], [-11.345, -0.0, -4.668], [-11.341, 3.25, -4.653], [-8.096, 0.014, -4.674], [-8.086, 3.261, -4.695], [-6.478, 2.62, -3.74], [-6.478, 0.64, -3.74], [-3.239, 2.62, -3.74], [-3.239, 0.64, -3.74], [0.0, 2.62, -3.74], [0.0, 0.64, -3.74], [-9.716, 2.62, -3.74], [-9.716, 0.64, -3.74], [-3.239, 0.008, -1.87], [-3.239, 3.253, -1.87], [0.0, 0.008, -1.87], [0.0, 3.253, -1.87], [-9.716, 0.008, -1.87], [-9.716, 3.253, -1.87], [-6.478, 0.008, -1.87], [-6.478, 3.253, -1.87], [-4.858, 2.62, -0.935], [-4.858, 0.64, -0.935], [-1.619, 2.62, -0.935], [-1.619, 0.64, -0.935], [-11.336, 2.62, -0.935], [-11.336, 0.64, -0.935], [-8.097, 2.62, -0.935], [-8.097, 0.64, -0.935], [-1.619, 0.008, 0.935], [-1.619, 3.253, 0.935], [-11.336, 0.008, 0.935], [-11.336, 3.253, 0.935], [-8.097, 0.008, 0.935], [-8.097, 3.253, 0.935], [-4.858, 0.008, 0.935], [-4.858, 3.253, 0.935], [-3.239, 2.62, 1.87], [-3.239, 0.64, 1.87], [0.0, 2.62, 1.87], [0.0, 0.64, 1.87], [-9.716, 2.62, 1.87], [-9.716, 0.64, 1.87], [-6.478, 2.62, 1.87], [-6.478, 0.64, 1.87], [0.0, 0.008, 3.74], [0.0, 3.253, 3.74], [-9.716, 0.008, 3.74], [-9.716, 3.253, 3.74], [-6.478, 0.008, 3.74], [-6.478, 3.253, 3.74], [-3.239, 0.008, 3.74], [-3.239, 3.253, 3.74], [-1.62, 2.611, 4.644], [-1.611, 0.632, 4.697], [-11.338, 2.624, 4.664], [-11.338, 0.64, 4.711], [-8.09, 2.601, 4.624], [-8.102, 0.626, 4.689], [-4.862, 2.606, 4.651], [-4.859, 0.628, 4.67], [-4.862, 5.173, 6.509], [-8.109, 5.207, 6.548], [-1.572, 5.232, 6.567], [-8.049, 3.236, 6.486], [-11.35, 5.259, 6.587], [-1.617, 3.253, 6.515], [-4.876, 3.197, 6.537], [-11.339, 3.271, 6.555], [-9.667, 2.613, 7.348], [-3.23, 2.55, 7.388], [-3.242, 0.575, 7.446], [-0.023, 2.642, 7.439], [-6.492, 2.535, 7.449], [-6.469, 0.556, 7.488], [-9.716, 0.649, 7.535], [-12.942, 0.672, 7.603], [-9.51, 3.337, 9.185], [-3.266, 5.092, 9.273], [-3.241, 3.125, 9.268], [-6.432, 5.046, 9.312], [-0.065, 3.391, 9.319], [-9.647, 0.09, 9.424], [-6.513, 3.072, 9.365], [-0.023, 0.155, 9.541], [-11.256, 3.001, 9.825], [-4.836, 2.336, 10.045], [-1.602, 2.569, 10.242], [-1.75, 0.606, 10.3], [-8.137, 2.475, 10.312], [-7.983, 0.489, 10.32], [-4.845, 0.381, 10.322], [-11.275, 1.022, 10.426], [-10.549, 3.216, 11.737], [-4.948, 2.725, 11.98], [-11.154, 1.69, 12.063], [-2.062, 3.196, 12.036], [-2.302, 5.274, 12.121], [-7.526, 5.215, 12.196], [-8.174, 2.277, 12.378], [-4.951, 5.234, 12.394], [-12.737, 2.081, 12.437], [-0.139, 4.864, 12.505], [-11.205, 4.668, 12.995], [-3.417, 2.503, 13.062], [-6.432, 2.462, 13.109], [-0.67, 3.425, 13.626], [-9.114, 3.501, 13.71], [-9.25, 0.979, 13.934], [-0.414, 0.854, 14.013], [-6.497, 4.919, 14.71], [-11.261, 2.333, 14.846], [-3.225, 4.963, 14.762], [-2.315, 2.327, 15.325], [-7.415, 2.298, 15.392], [-11.333, 4.872, 15.798], [-4.857, 2.249, 15.779], [-8.777, 4.787, 16.116], [-0.923, 4.685, 16.092], [-0.03, 2.133, 16.658], [-9.686, 2.213, 16.755], [-4.856, 4.859, 16.735], [-6.996, 3.544, 17.624], [-2.671, 0.916, 17.518], [-2.702, 3.528, 17.608], [-7.018, 0.932, 17.593], [-4.842, 2.202, 18.4], [-9.673, 4.848, 18.546], [0.023, 4.786, 18.499], [-0.908, 2.153, 19.043], [-8.768, 2.233, 19.096], [-11.318, 2.241, 19.465], [-4.838, 4.835, 19.407], [-2.291, 4.884, 19.809], [-7.376, 4.856, 19.858], [-6.443, 2.244, 20.375], [-3.218, 2.242, 20.354], [-11.318, 4.872, 20.515], [-0.5, 3.525, 21.254], [-9.154, 0.931, 21.365], [-9.164, 3.54, 21.345], [-0.558, 0.909, 21.376]]}}], "notes_on_the_results": {"notes": ["in cell 1 one or more of the contact's atoms have at least four O neighbours, as in their oxide, which the mixed layer's thickness can miss; the barrier is that of this reacted interface", "at electron barriers under 0.37 eV the Fermi level is inside r²SCAN's own conduction band, whose electrons may hold the barrier up", "a negative interface energy may mean that the two crystals gain by reacting, or may come from where a free chemical potential was put in its range. The barrier is that of the arrangements found, and another search could give a different one", "the search could add or remove atoms at the chemical potentials given, as if from a reservoir, and the interface energy includes what that gained; had the two crystals been their only source, with pure elements left over, the same cells would give 0.77 J/m², or less if those elements reacted in turn"]}, "run_times": ["structure search with the learned potential PET-MAD (191 atoms): 683 s on 16 vCPUs (Intel Xeon).", "r²SCAN relaxation in our DFT code (191 atoms): 816 s on 16 vCPUs (Intel Xeon).", "r²SCAN single point in our DFT code (191 atoms): 1,097 s on 16 vCPUs (Intel Xeon)."]}